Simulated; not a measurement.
{"formula": "InSiTe3", "space_group": "C2/m", "property": "point defect", "of": {"defect": "Si vacancy"}, "method": {"name": "r²SCAN+rVV10 supercell at one k-point, searched from several starting structures in PBEsol, corrected for its size, and set against HSE06's band edges", "program": "VASP 6.6.1, with our DFT code for the band edges and the permittivity, and pydefect 0.10.1 for the correction"}, "notes": ["Charges from +2 to −2 were calculated, in a supercell of 50 atoms whose images lie 11.9 Å apart. There, at one mean-value k-point, away from Γ, VASP relaxed 17 defect structures with PBEsol, and then, with r²SCAN+rVV10, the best at each charge that the defect held. A relaxation stops, often at its first step in the second functional, once it is predicted to gain under 4 meV more in the first or 8 meV in the second, and that gain is counted. One that runs out of steps may have up to 50 meV left. The size correction (after Kumagai and Oba) uses a static permittivity of 8 to 20 by axis.", "Two or more of the vacancy's holes can bond the anions around it in many ways, and the search began from few of those. In our tests on cations' vacancies a wider one lowered some states by over 1 eV, and changed the stable charges of 25 of 38, mostly by adding a positive one low in the gap. So at the charges that hold that many holes the energy may be too high, and a stable charge or a level may be missing or wrong.", "The remaining notes are on the crystal's structure and ground state.", "Without spin–orbit coupling, a narrow gap in r²SCAN+rVV10 of a compound of Sb, Te, Hg or Tl can be too wide as well as too narrow.", "With spin–orbit coupling a gap in r²SCAN+rVV10 is usually too narrow, so it needn't be nearer the real one than the gap without."], "caution": "Some of these results are doubtful; see the notes after them.", "structure": {"cell": {"a": 7.067, "b": 12.245, "c": 7.675, "beta": 107.58}, "sites": [["In", "4g", 0, 0.1669, 0], ["Si", "4i", 0.4477, 0, 0.8418], ["Te", "4i", 0.2461, 0, 0.2591], ["Te", "8j", 0.2449, 0.1696, 0.7413]], "relaxed_in": "r²SCAN+rVV10", "starting_structure": "a calculated one from the Alexandria database"}, "values": {"host_band_gap_eV": 1.1, "stable_charges": [2, 0, -2], "further_charges_may_be_stable": true, "transition_levels": [{"charges": "+2/0", "above_valence_band_eV": 0.64, "below_conduction_band_eV": 0.46}, {"charges": "0/-2", "above_valence_band_eV": 0.93, "below_conduction_band_eV": 0.17}], "formation_energy_with_fermi_level_at_valence_band_top_eV": {"+2": 0.03, "0": 1.31, "-1": 2.78, "-2": 3.17}, "formation_energy_with_fermi_level_in_mid_gap_eV": 1.13, "growth_for_these_energies": {"favours_the_defect": "most", "chemical_potentials_from_elements_at_0_K_eV": {"Si": -0.4}, "in_equilibrium_with": ["elemental Te", "solid In₂Te₅ from the Materials Project"]}, "opposite_growth": {"chemical_potentials_from_elements_at_0_K_eV": {"Si": 0.0}, "in_equilibrium_with": ["elemental Si"], "adds_to_formation_energy_eV": 0.4}}, "ground_state": {"method": "r²SCAN+rVV10", "program": "our DFT code", "energy_above_hull_meV_per_atom": 0, "magnetic_order": "none"}, "notes_on_the_results": {"notes": ["Aligned by the mean electrostatic potential, HSE06's valence-band top lies 0.20 eV below r²SCAN+rVV10's, and its conduction-band bottom 0.13 eV above r²SCAN+rVV10's, whose gap is 0.76 eV with the supercell's settings. These values leave out spin–orbit coupling, which narrows the ground state's gap by 0.14 eV. Unless it is said below, a deep level stays put while those edges move, so its depth changes by that edge's shift.", "The level (+2/0) takes more than one electron at once (negative U), and there the charge +1 lies 0.35 eV higher by a hydrogen-like estimate. The level (0/−2) takes more than one electron at once (negative U), and there the charge −1 lies 0.54 eV higher.", "At a charge of 0, its nearest Si (at first 2.31 Å away) moves about 0.35 Å inwards, and its 3 nearest Te (at first 2.51 Å away) move by up to 0.8 Å outwards and 0.7 Å inwards, and 5 atoms have between them formed 1 Si–Te bond of 2.53 Å and 2 Te–Te bonds of 3.18 to 3.20 Å. At a charge of +2, one Te atom nearby moves 2.1 Å, into the empty site, and then has 1 Si at 2.59 Å and 2 Te at 2.77 to 2.83 Å. At a charge of −2, one Si atom nearby moves 1.1 Å, to lie between two empty sites, and then has 6 Te at 2.73 to 2.78 Å.", "That near the conduction-band bottom, and at so high a charge, (0/−2) may not lie in the gap at all, given the error of the correction for the cell's size.", "At a charge of +2 it has in effect become Te on Si's site beside a vacancy of Te. No barrier to that change was calculated, so a plain vacancy may persist, with other levels. Only the nearest neighbours are listed, so longer bonds may be left out."], "on_the_method": {"known_error": "This sort of defect wasn't checked systematically, but donors' levels deeper than 0.1 eV were 0.4 eV from measured ones on average, and anion vacancies' 0.6 eV; formation energies were 0.5 eV off for Schottky and Frenkel pairs, nearly all in halides, and a like calculation of neutral oxygen vacancies was 0.8 eV off."}}, "run_times": {"this_property": ["Our DFT code, r²SCAN single point, 2 runs (10 atoms): 6 s (30 k-points) and 16 s (135 k-points) on 4 vCPUs (AMD EPYC).", "Our DFT code, r²SCAN single point with band energies (10 atoms, 80 k-points, bands at 131 k-points): 10 s on 16 vCPUs (AMD EPYC).", "Our DFT code, r²SCAN single point with band energies, 2 runs (10 atoms, 80 k-points): 12 s (bands at 35 k-points) and 12 s (bands at 30 k-points) on 4 vCPUs (AMD EPYC).", "Our DFT code, HSE06 single point with band energies (10 atoms, 48 k-points, bands at 5 k-points): 2.3 min on 16 vCPUs (AMD EPYC).", "Our DFT code, r²SCAN single point with band energies (10 atoms, 4×4×4 k-mesh, bands at 4 k-points): 12 s on 4 vCPUs (AMD EPYC).", "Our DFT code, r²SCAN DFPT Γ-point phonons, permittivity and Born charges with their ground state (10 atoms, 80 k-points, 7×7×7 k-mesh for the density and further k-points of its own for the field's response): 2.3 min on 16 vCPUs (AMD EPYC).", "pydefect, finite-size charge corrections, 16 runs: 2 to 3 s each on 4 vCPUs, summing to 34 s.", "Its runs, timed or not, include those on the perfect crystal, and any on an element, but not those behind its hull of competing phases."]}}